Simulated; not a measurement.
{"material": "RuAl(110) on AlN(11−20) (wurtzite structure)", "family": "metal films on covalent crystals", "design": {"metal": "RuAl(110)", "substrate": "AlN(11-20)"}, "interface": "RuAl(110) on AlN(11−20) (wurtzite structure)", "metal_structure": "caesium chloride", "model": "A clean film on a clean face, at 0 K. It is strained to a common cell with at least six of its atoms to a layer, and never to a smaller one or a multiple of that, even where the two lattices match, so it usually meets the face at many different sites. The work of adhesion is the work to part them, or twice the metal's surface energy if that is less. The contact angle follows from it by the Young–Dupré equation.", "method": "r²SCAN+rVV10 with PAW at 450 eV, in the DFT code. The learned potential PET-MAD searched for the face's reconstruction and the film's placing, and DFT relaxed the lowest that it found, with the ceramic's lower half held and the film's outer layers rigid. There is no dipole correction. Each material's crystal and surface energy, and an insulator's band edges, were calculated once beforehand, and aren't among this design's timed runs.", "check_against_measurements": {"summary": "This method failed its check. The work of adhesion was compared with published wetting, mostly read at second hand. Nearly all is of liquid drops, whose works were divided by 0.78, the median ratio of the liquids' measured tensions to the calculated surface energies. On 27 pairs, changes were 0.65 J/m² off, where 0.45 was allowed and predicting none gives 0.61, and the values were 0.7 J/m² too high on average, perhaps because the measured faces were oxidised. Changes of metal on one crystal were 0.44 off, against 0.70, and changes of crystal 0.92, against 0.36. The angle was not scored, and the height and the barrier are unchecked. Only six of the listed crystals were compared, and no film of Sb, Bi or a compound.", "properties": {}}, "known_limit": "The work to part is the strained film's, while the metal's surface energy is the unstrained one. The contact angle, the cap on the work of adhesion and any interface energy therefore mix the two, and may be biased where the strain changes the film's area by over 5%, as it does in this cell. The size of that bias wasn't calculated.", "warnings": ["The film is perfectly ordered, and none of its elements is let gather at a face. Its contact angle is only formal."], "work_of_adhesion_J_per_m2": 2.45, "work_to_part_J_per_m2": 2.45, "work_to_part_before_sides_relax_J_per_m2": 3.18, "work_to_part_by_PET_MAD_J_per_m2": 2.07, "given_back_as_sides_relax_J_per_m2": {"film": 0.27, "ceramic": 0.46}, "contact_angle_degrees": 95, "metal_surface_energy_J_per_m2": 2.7, "ceramic_surface_energy_mean_of_both_faces_J_per_m2": 2.71, "first_layer_above_highest_ceramic_atom_angstrom": 1.98, "first_layer_to_nearest_ceramic_atom": {"Al–Al": {"least_angstrom": 2.53, "mean_angstrom": 2.66, "film_atoms": 6, "film_atoms_near_the_least": 6, "near_means_within_angstrom": 0.35}, "Al–N": {"least_angstrom": 1.92, "mean_angstrom": 2.53, "film_atoms": 6, "film_atoms_near_the_least": 4, "near_means_within_angstrom": 0.35}, "Ru–Al": {"least_angstrom": 2.44, "mean_angstrom": 2.61, "film_atoms": 6, "film_atoms_near_the_least": 6, "near_means_within_angstrom": 0.35}, "Ru–N": {"least_angstrom": 2.11, "mean_angstrom": 2.6, "film_atoms": 6, "film_atoms_near_the_least": 2, "near_means_within_angstrom": 0.35}}, "in_the_top_angstrom_of_a_cell_of_the_bare_face": "2 N and 2 Al", "area_angstrom2": 80.2, "film_principal_strains": [0.0423, 0.0229], "angle_as_laid_between_film_shortest_in_plane_bond_and_face_shortest_repeat_degrees": 19.8, "k_mesh": [5, 2, 1], "electron_barrier_with_HSE06_edges_eV": 2.96, "ceramic_HSE06_gap_on_its_mesh_eV": 5.63, "barrier_range_over_the_middle_atoms_eV": 0.2, "barrier_definition": "The bulk's HSE06 conduction edge, lined up on the electrostatic potential at the slab's middle atoms, less the slab's r²SCAN+rVV10 Fermi level. The range is the span of those atoms' line-ups. That span is between single sites of a thin, relaxed slab, and isn't the mean's error. In 173 test designs the innermost atoms alone moved the mean by at most about 0.25 eV.", "bulk_HSE06_and_r2SCAN_edges_seconds_on_16_CPUs": 20, "crystals": ["RuAl is indexed in Pm-3m, with a = 2.977 Å, as DFT relaxed it. It started from the Crystallography Open Database's entry 1527371, which PET-MAD relaxed first."], "structure_relaxed_by_PET_MAD": {"cell_angstrom": [[-5.374, 0.0, 0.0], [0.0, -14.918, 0.0], [0.0, 0.0, 27.036]], "elements": ["Al", "Al", "Al", "Al", "Al", "Al", "N", "N", "N", "N", "N", "N", "Al", "Al", "Al", "N", "N", "N", "Al", "Al", "Al", "N", "N", "N", "Al", "Al", "Al", "N", "N", "N", "Al", "Al", "Al", "N", "N", "N", "Al", "Al", "Al", "Al", "Al", "Al", "N", "N", "N", "N", "N", "N", "Al", "Al", "Al", "Al", "Al", "Al", "N", "N", "N", "N", "N", "N", "Al", "Al", "Al", "N", "N", "N", "Al", "Al", "Al", "N", "N", "N", "Al", "Al", "Al", "Al", "Al", "Al", "Ru", "Ru", "Ru", "Ru", "Ru", "Ru", "Al", "Al", "Al", "Al", "Al", "Al", "Ru", "Ru", "Ru", "Ru", "Ru", "Ru", "Al", "Al", "Al", "Al", "Al", "Al", "Ru", "Ru", "Ru", "Ru", "Ru", "Ru", "Al", "Al", "Al", "Al", "Al", "Al", "Ru", "Ru", "Ru", "Ru", "Ru", "Ru"], "positions_angstrom": [[-0.736, -10.03, 5.665], [-0.736, -5.057, 5.665], [-0.736, -0.084, 5.665], [-4.64, -7.544, 5.665], [-4.64, -2.571, 5.665], [-4.64, -12.517, 5.665], [-0.895, -6.821, 5.5], [-0.895, -1.849, 5.5], [-0.895, -11.794, 5.5], [-4.481, -9.308, 5.5], [-4.481, -4.335, 5.5], [-4.481, -14.28, 5.5], [-3.575, -9.928, 6.987], [-3.575, -4.956, 6.987], [-3.575, -14.901, 6.987], [-3.582, -6.853, 7.018], [-3.582, -1.881, 7.018], [-3.582, -11.826, 7.018], [-1.8, -7.442, 6.987], [-1.8, -2.469, 6.987], [-1.8, -12.414, 6.987], [-1.794, -9.339, 7.019], [-1.794, -4.367, 7.019], [-1.794, -14.312, 7.019], [-0.896, -9.942, 8.59], [-0.896, -4.969, 8.59], [-0.896, -14.914, 8.59], [-0.896, -6.867, 8.59], [-0.896, -1.894, 8.59], [-0.896, -11.84, 8.59], [-4.479, -7.456, 8.59], [-4.479, -2.483, 8.59], [-4.479, -12.428, 8.59], [-4.479, -9.353, 8.59], [-4.479, -4.38, 8.59], [-4.479, -14.326, 8.59], [-3.571, -9.951, 10.115], [-3.608, -4.971, 10.142], [-3.568, -14.914, 10.133], [-1.813, -7.445, 10.122], [-1.793, -2.489, 10.138], [-1.772, -12.444, 10.12], [-3.607, -6.87, 10.14], [-3.585, -1.892, 10.158], [-3.559, -11.85, 10.16], [-1.792, -9.344, 10.122], [-1.812, -4.385, 10.169], [-1.772, -14.338, 10.152], [-0.877, -9.958, 11.651], [-0.962, -4.968, 11.767], [-0.851, -14.916, 11.702], [-4.536, -7.477, 11.675], [-4.478, -2.481, 11.719], [-4.425, -12.433, 11.744], [-0.923, -6.852, 11.702], [-0.887, -1.89, 11.715], [-0.829, -11.833, 11.635], [-4.493, -9.368, 11.674], [-4.548, -4.357, 11.684], [-4.441, -14.318, 11.718], [-3.531, -9.99, 13.122], [-3.744, -5.025, 13.212], [-3.487, 0.035, 13.22], [-3.619, -6.852, 13.12], [-3.565, -1.835, 13.266], [-3.498, -11.841, 13.331], [-1.93, -7.525, 13.109], [-1.787, -2.518, 13.222], [-1.64, -12.386, 13.183], [-1.836, -9.349, 13.082], [-1.91, -4.375, 13.341], [-1.729, -14.267, 13.221], [-4.462, -16.912, 14.998], [-6.389, -14.223, 15.021], [-7.978, -19.257, 15.35], [-4.573, -24.16, 15.492], [-6.238, -21.703, 15.485], [-8.189, -26.585, 15.339], [-7.112, -16.673, 15.545], [-3.812, -14.32, 15.634], [-5.412, -19.23, 15.186], [-7.186, -24.141, 15.19], [-3.617, -21.746, 15.228], [-5.418, -26.731, 15.183], [-6.252, -18.057, 17.393], [-8.049, -15.476, 17.528], [-4.517, -20.42, 17.329], [-6.297, -25.446, 17.316], [-8.089, -22.934, 17.371], [-4.585, -27.755, 17.428], [-5.359, -15.48, 17.186], [-7.227, -27.93, 17.269], [-3.622, -17.951, 17.284], [-5.409, -22.935, 17.45], [-7.235, -20.472, 17.391], [-3.572, -25.39, 17.403], [-4.512, -16.716, 19.431], [-6.304, -14.23, 19.431], [-8.095, -19.202, 19.431], [-4.512, -24.175, 19.431], [-6.304, -21.688, 19.431], [-8.095, -26.661, 19.431], [-7.2, -16.716, 19.431], [-3.617, -14.23, 19.431], [-5.408, -19.202, 19.431], [-7.2, -24.175, 19.431], [-3.617, -21.688, 19.431], [-5.408, -26.661, 19.431], [-6.304, -17.959, 21.536], [-8.095, -15.473, 21.536], [-4.512, -20.445, 21.536], [-6.304, -25.418, 21.536], [-8.095, -22.932, 21.536], [-4.512, -27.904, 21.536], [-5.408, -15.473, 21.536], [-7.2, -27.904, 21.536], [-3.617, -17.959, 21.536], [-5.408, -22.932, 21.536], [-7.2, -20.445, 21.536], [-3.617, -25.418, 21.536]]}, "structure_relaxed_by_DFT": {"cell_angstrom": [[-5.374, 0.0, 0.0], [0.0, -14.918, 0.0], [0.0, 0.0, 27.036]], "elements": ["Al", "Al", "Al", "Al", "Al", "Al", "N", "N", "N", "N", "N", "N", "Al", "Al", "Al", "N", "N", "N", "Al", "Al", "Al", "N", "N", "N", "Al", "Al", "Al", "N", "N", "N", "Al", "Al", "Al", "N", "N", "N", "Al", "Al", "Al", "Al", "Al", "Al", "N", "N", "N", "N", "N", "N", "Al", "Al", "Al", "Al", "Al", "Al", "N", "N", "N", "N", "N", "N", "Al", "Al", "Al", "N", "N", "N", "Al", "Al", "Al", "N", "N", "N", "Al", "Al", "Al", "Al", "Al", "Al", "Ru", "Ru", "Ru", "Ru", "Ru", "Ru", "Al", "Al", "Al", "Al", "Al", "Al", "Ru", "Ru", "Ru", "Ru", "Ru", "Ru", "Al", "Al", "Al", "Al", "Al", "Al", "Ru", "Ru", "Ru", "Ru", "Ru", "Ru", "Al", "Al", "Al", "Al", "Al", "Al", "Ru", "Ru", "Ru", "Ru", "Ru", "Ru"], "positions_angstrom": [[-0.736, -10.03, 5.665], [-0.736, -5.057, 5.665], [-0.736, -0.084, 5.665], [-4.64, -7.544, 5.665], [-4.64, -2.571, 5.665], [-4.64, -12.517, 5.665], [-0.895, -6.821, 5.5], [-0.895, -1.849, 5.5], [-0.895, -11.794, 5.5], [-4.481, -9.308, 5.5], [-4.481, -4.335, 5.5], [-4.481, -14.28, 5.5], [-3.575, -9.928, 6.987], [-3.575, -4.956, 6.987], [-3.575, -14.901, 6.987], [-3.582, -6.853, 7.018], [-3.582, -1.881, 7.018], [-3.582, -11.826, 7.018], [-1.8, -7.442, 6.987], [-1.8, -2.469, 6.987], [-1.8, -12.414, 6.987], [-1.794, -9.339, 7.019], [-1.794, -4.367, 7.019], [-1.794, -14.312, 7.019], [-0.896, -9.942, 8.59], [-0.896, -4.969, 8.59], [-0.896, -14.914, 8.59], [-0.896, -6.867, 8.59], [-0.896, -1.894, 8.59], [-0.896, -11.84, 8.59], [-4.479, -7.456, 8.59], [-4.479, -2.483, 8.59], [-4.479, -12.428, 8.59], [-4.479, -9.353, 8.59], [-4.479, -4.38, 8.59], [-4.479, -14.326, 8.59], [-3.573, -9.949, 10.122], [-3.605, -4.969, 10.138], [-3.571, -14.911, 10.138], [-1.808, -7.447, 10.124], [-1.786, -2.486, 10.141], [-1.774, -12.442, 10.121], [-3.599, -6.866, 10.133], [-3.577, -1.889, 10.149], [-3.56, -11.848, 10.156], [-1.796, -9.342, 10.112], [-1.812, -4.382, 10.155], [-1.777, -14.334, 10.142], [-0.882, -9.953, 11.645], [-0.958, -4.969, 11.752], [-0.865, -14.91, 11.699], [-4.52, -7.467, 11.675], [-4.464, -2.475, 11.713], [-4.428, -12.436, 11.747], [-0.911, -6.852, 11.687], [-0.874, -1.884, 11.703], [-0.826, -11.824, 11.622], [-4.499, -9.354, 11.666], [-4.548, -4.349, 11.657], [-4.453, -14.321, 11.709], [-3.567, -9.971, 13.149], [-3.749, -4.994, 13.198], [-3.505, 0.028, 13.226], [-3.585, -6.819, 13.104], [-3.531, -1.843, 13.261], [-3.513, -11.822, 13.316], [-1.902, -7.518, 13.118], [-1.747, -2.533, 13.222], [-1.665, -12.356, 13.167], [-1.866, -9.338, 13.05], [-1.9, -4.38, 13.304], [-1.759, -14.229, 13.183], [-4.474, -16.932, 14.966], [-6.434, -14.222, 14.973], [-8.045, -19.216, 15.375], [-4.589, -24.184, 15.5], [-6.276, -21.686, 15.496], [-8.172, -26.576, 15.349], [-7.155, -16.651, 15.523], [-3.836, -14.314, 15.641], [-5.467, -19.221, 15.159], [-7.176, -24.141, 15.18], [-3.682, -21.746, 15.213], [-5.42, -26.765, 15.19], [-6.309, -18.075, 17.377], [-8.078, -15.486, 17.517], [-4.567, -20.41, 17.31], [-6.312, -25.453, 17.299], [-8.115, -22.94, 17.335], [-4.599, -27.751, 17.432], [-5.38, -15.514, 17.114], [-7.242, -27.943, 17.257], [-3.68, -17.94, 17.294], [-5.432, -22.938, 17.424], [-7.29, -20.473, 17.384], [-3.588, -25.399, 17.39], [-4.547, -16.724, 19.406], [-6.338, -14.238, 19.406], [-8.13, -19.21, 19.406], [-4.547, -24.183, 19.406], [-6.338, -21.697, 19.406], [-8.13, -26.669, 19.406], [-7.234, -16.724, 19.406], [-3.651, -14.238, 19.406], [-5.443, -19.21, 19.406], [-7.234, -24.183, 19.406], [-3.651, -21.697, 19.406], [-5.443, -26.669, 19.406], [-6.338, -17.967, 21.511], [-8.13, -15.481, 21.511], [-4.547, -20.454, 21.511], [-6.338, -25.426, 21.511], [-8.13, -22.94, 21.511], [-4.547, -27.912, 21.511], [-5.443, -15.481, 21.512], [-7.234, -27.912, 21.512], [-3.651, -17.967, 21.512], [-5.443, -22.94, 21.512], [-7.234, -20.454, 21.512], [-3.651, -25.426, 21.512]]}, "run_times": ["search of a film's placings with PET-MAD (120 atoms): 70 s on 16 vCPUs (AMD EPYC).", "r²SCAN+rVV10 relaxation of a slab, 5 runs (48 to 120 atoms): 45 to 617 s each on 16 vCPUs (AMD EPYC, Intel Xeon).", "r²SCAN+rVV10 levels of a slab (120 atoms): 80 s on 16 vCPUs (AMD EPYC)."]}